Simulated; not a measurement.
{"fragment": "CH2CCHCCH", "formula": "C5H4", "face": "NiAl(110)", "about": "Part of a network of reactions for the thermal atomic layer deposition of NiAl on itself. The slab was cut from the crystal at rev-vdW-DF2's lattice (a = 2.881 Å), and is 6.2 Å thick, with its lowest 50% of atoms held and Al and Ni outermost. In rev-vdW-DF2 it had the lowest surface energy of 8 endings of 5 low-index faces that aren't polar, each in its smallest cell, at chemical potentials midway between those of the film's equilibria with its two neighbouring solids. In rev-vdW-DF2's tests of this slab with Cl, CO and an adatom, a finer k-mesh than the energies' moved an energy of adsorption by up to 0.02 eV (1.2%), a wider cell (where the site was the same) by 0.01 eV (1.1%), and more held layers by 0.04 eV (2.9%), where the percentages are of those energies' mean size.", "method": "Plane-wave PAW DFT. rev-vdW-DF2 made the structures and vibrations, from starts that learned potentials proposed, and r²SCAN+rVV10, optB88-vdW and RPBE are single points on those structures. optB88-vdW is close kin to rev-vdW-DF2, so their agreement shows little, and RPBE has no dispersion, so it binds large fragments too weakly. A star marks what is adsorbed. Each fragment is alone in its cell on a clean face, where a film that grows is crowded and rough. Energies are electronic, with no zero-point energy unless they say so. The slab is Al32Ni32, with its lowest 32 atoms held, in a cell of 0.94 nm² by 22.5 Å, with a dipole correction. Its k-mesh is 2×2 shifted for structures and 3×3 for energies, which are extrapolated from a Gaussian smearing of 0.2 eV. Each energy had a search for lower electronic states. rev-vdW-DF2's also tested for a magnet, and the other methods have spin only where it found one. Free molecules and solids were relaxed in rev-vdW-DF2 too, in cells and meshes of their own, and each method has one cutoff for them and the slab. Atoms count as bonded within 1.22 times the sum of their covalent radii plus 0.1 Å, and hollows of different stacking aren't told apart. Wavenumbers are with the slab held still, so by the reduced mass the stretch of a bond to one of its atoms is too low, by up to about half where that atom is much the lighter.", "search": "The learned potential PET-MAD relaxed 112 starts, which were made by docking it at random sites. It then tried 96 changes to the lowest. Another learned potential relaxed 144 more starts. DFT relaxed 5 of the proposed structures.", "known_errors": ["Against 9 binding energies of H, O and small molecules on Ru, Rh and Ir, derived from measurements, the mean absolute error was 0.33 eV (29% of the mean size) in rev-vdW-DF2, 0.49 (43%) in r²SCAN+rVV10, 0.33 (29%) in optB88-vdW and 0.29 (25%) in RPBE. In rev-vdW-DF2, all of them were too strong. RPBE's error is mostly that of NH₃ and two alkanes, which it binds too weakly or not at all. In rev-vdW-DF2, 7 differences between them of over 0.2 eV (0.61 on average) were 25% off, and 100% had the right sign. So rev-vdW-DF2 missed our pass mark (0.2 eV and 25%, with differences under 50% off and 85% right in sign). Trends between faces are barely tested. No measured case had a halogen, a precursor or a large ligand, or was on Mo or a compound.", "A random 75 early fragments were searched again, about three times as hard and from another seed. In rev-vdW-DF2 that found a state over 0.1 eV lower (3% of a mean formation energy) in 6 of them, by at most 0.8 eV. The larger ones among them had had about 50 to 65 starts on PET-MAD, where later ones have 112."], "adsorption_energy_eV": {"reaction": "CH2CCHCCH(g) → CH2CCHCCH*", "rev-vdW-DF2": -2.97, "r²SCAN+rVV10": -3.47, "optB88-vdW": -2.79, "RPBE": -1.54, "range": "1.93 eV, 72% of their mean size (0.68 eV without RPBE)", "signs": "agree"}, "formation_energy_eV": {"reaction": "5 CH4(g) → CH2CCHCCH* + 8 H2(g)", "rev-vdW-DF2": 6.4, "r²SCAN+rVV10": 6.87, "optB88-vdW": 6.44, "RPBE": 8.11, "range": "1.71 eV, 25% of their mean size (0.47 eV without RPBE)", "signs": "agree"}, "desorption": {"about": "Whole, by detailed balance with an ideal gas, assuming that every collision sticks with no barrier, on 15 sites a nm². It may react sooner. The adsorbate's atoms vibrate harmonically on a rigid slab, with imaginary modes and those under 50 cm⁻¹ raised to that, which understates the entropy of what is loosely bound.", "°C": [200, 300, 400], "rev-vdW-DF2_zero_point_change_on_adsorbing_eV": 0.05, "free_energy_of_adsorption_at_10_Pa_eV": {"rev-vdW-DF2": [-1.42, -1.1, -0.78], "r²SCAN+rVV10": [-1.92, -1.6, -1.29], "optB88-vdW": [-1.25, -0.93, -0.61], "RPBE": [0.0, 0.32, 0.64]}, "log10_rate_constant_per_s": {"rev-vdW-DF2": [-11.2, -5.7, -1.9], "r²SCAN+rVV10": [-16.5, -10.1, -5.7], "optB88-vdW": [-9.3, -4.2, -0.6], "RPBE": [4.0, 6.8, 8.7], "range": [20.5, 16.9, 14.4], "range_without_RPBE": [7.2, 5.9, 5.1]}}, "in_rev-vdW-DF2": {"bonded": "C to 1 Al and 2 Ni; C to 1 Al and 1 Ni (×2); C to 1 Al; C to 1 Ni", "bonds_to_the_slab_Å": {"C1–Ni(s)": [2.05, 2.15], "C1–Al(s)": [2.14], "C3–Ni(s)": [1.92], "C3–Al(s)": [2.16], "C4–Al(s)": [2.25], "C6–Al(s)": [2.03], "C6–Ni(s)": [2.1], "C7–Ni(s)": [2.13]}, "own_bonds_Å": {"C1–H2": 1.1, "C1–C3": 1.39, "C3–C4": 1.39, "C4–H5": 1.1, "C4–C6": 1.46, "C6–C7": 1.42, "C7–H8": 1.1, "C7–H9": 1.09}, "bader_charge_e": -2.07, "bader_charges_e": {"C1": -0.65, "H2": 0.06, "C3": -0.54, "C4": -0.18, "H5": 0.05, "C6": -0.68, "C7": -0.16, "H8": 0.02, "H9": 0.01}, "work_function_eV": {"clean": 4.89, "with_it": 4.31}, "d_band_centre_of_the_bonded_atoms_when_clean_eV": -1.53, "largest_move_of_a_slab_atom_Å": 0.18, "wavenumbers_cm-1": "148 198 248 259 309 350 384 416 454 503 547 704 725 770 896 920 1002 1029 1133 1195 1311 1432 1519 2934 2975 2988 3049", "poses_and_their_eV_above_it_on_the_structures_mesh": [["C to 1 Al and 2 Ni; C to 1 Al and 1 Ni (×2); C to 1 Al; C to 1 Ni", 0.0], ["C to 2 Al and 1 Ni; C to 1 Al and 2 Ni; C to 1 Ni; C to 2 Al; C to 1 Al", 0.23], ["C to 1 Al and 2 Ni; C to 1 Al and 1 Ni (×2); C to 1 Ni (×2)", 0.42], ["C to 1 Al and 2 Ni (×3); C to 1 Al; C to 1 Ni", 0.64]], "structure_Å": "C1 0.00 0.00 1.36; H2 -0.49 0.36 2.28; C3 0.63 -1.24 1.37; C4 1.54 -2.09 1.98; H5 2.19 -1.73 2.79; C6 1.58 -3.48 1.54; C7 2.57 -4.38 2.03; H8 3.33 -4.02 2.73; H9 2.31 -5.43 2.14; Al(s) -1.37 0.89 -0.03; Ni(s) 1.18 0.89 -0.06; Ni(s) -0.56 -1.46 -0.11; Al(s) 2.15 -1.55 -0.12; Al(s) 0.24 -3.89 0.08; Ni(s) 2.91 -3.93 -0.03"}, "run_times": ["a search for a fragment's poses with the learned potential PET-MAD (73 atoms): 447 s on 16 vCPUs (AMD EPYC).", "relaxations with a learned potential, and not DFT (73 atoms): 22 s on one shared H100.", "rev-vdW-DF2 relaxation of a slab, 6 runs (64 to 73 atoms): 23 to 91 s each on 16 vCPUs (AMD EPYC).", "rev-vdW-DF2 single point on a slab, with a search for lower electronic states, 3 runs (64 to 73 atoms): 11 to 199 s each on 16 vCPUs (AMD EPYC).", "r²SCAN+rVV10 single point on a slab, with a search for lower electronic states, 2 runs (64 to 73 atoms): 71 to 94 s each on 16 vCPUs (AMD EPYC).", "optB88-vdW single point on a slab, with a search for lower electronic states, 2 runs (64 to 73 atoms): 18 to 40 s each on 16 vCPUs (AMD EPYC).", "RPBE single point on a slab, with a search for lower electronic states, 2 runs (64 to 73 atoms): 17 to 36 s each on 16 vCPUs (AMD EPYC).", "rev-vdW-DF2 force constants of an adsorbate by finite differences in the DFT code, 2 runs (73 atoms): 298 to 315 s each on 16 vCPUs (AMD EPYC)."]}